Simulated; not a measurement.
{"formula": "GdAu2(SO4)4", "space_group": "C2/m", "property": "electric field gradients and quadrupole couplings", "method": {"name": "r²SCAN", "program": "dft", "known_error": "These runs use the DFT code's usual PAW data, as the ground state did."}, "notes": ["The gradients are for atoms at rest. Vzz is the tensor's principal value of largest size. A coupling is the size of eQVzz/h, for the isotope's tabulated quadrupole moment Q (Stone, IAEA, INDC(NDS)-0833, 2021). A site's number counts its element's sites in the structure's order.", "Spin–orbit coupling is left out, which can move the gradients at and beside Gd and Au. In our tests it moved some heavy elements' by next to nothing, and Bi's in Bi₂Se₃ by over half.", "The gradient at Gd is less sure than the known error says: in our tests on three metals, Gd's was 0.4 to 1.6 times the measured one.", "The gradients are those of the magnetic state, whose order, uneven filling of the orbitals or slight distortion can give a site a gradient or an asymmetry that the structure's symmetry forbids. Where it makes a site's atoms differ, the largest is given. An NQR line leaves out the hyperfine field of that order, which would split it.", "The remaining notes are on the crystal's structure and ground state.", "r²SCAN can choose the wrong magnetic order, or give one to a crystal that really has none."], "caution": "Some of these results are doubtful; see the notes after them.", "values": {"sites": {"Gd": {"Vzz_1e21_V_per_m2": 2.55, "asymmetry": 0.66, "isotope": "155Gd", "quadrupole_coupling_size_MHz": 78.4, "highest_NQR_line_MHz": 41.9}, "Au1": {"Vzz_1e21_V_per_m2": 21.8, "asymmetry": 0.2, "Vzz_axis": "at 88° to its shortest bond (to O)", "isotope": "197Au", "quadrupole_coupling_size_MHz": 288, "highest_NQR_line_MHz": 145}, "Au2": {"Vzz_1e21_V_per_m2": 6.81, "asymmetry": 0.91, "Vzz_axis": "at 86° to its shortest bond (to O)", "isotope": "197Au", "quadrupole_coupling_size_MHz": 90.1, "highest_NQR_line_MHz": 50.9}, "S": {"Vzz_1e21_V_per_m2": 2.71, "asymmetry": 0.41, "isotope": "33S", "quadrupole_coupling_size_MHz": 4.55, "highest_NQR_line_MHz": 2.34}, "O1": {"Vzz_1e21_V_per_m2": 15.0, "asymmetry": 0.93, "isotope": "17O", "quadrupole_coupling_size_MHz": 9.31, "highest_NQR_line_MHz": 2.49}, "O2": {"Vzz_1e21_V_per_m2": 13.4, "asymmetry": 0.12, "isotope": "17O", "quadrupole_coupling_size_MHz": 8.29, "highest_NQR_line_MHz": 2.48}, "O3": {"Vzz_1e21_V_per_m2": 13.2, "asymmetry": 0.62, "isotope": "17O", "quadrupole_coupling_size_MHz": 8.2, "highest_NQR_line_MHz": 2.31}, "O4": {"Vzz_1e21_V_per_m2": 13.5, "asymmetry": 0.05, "isotope": "17O", "quadrupole_coupling_size_MHz": 8.38, "highest_NQR_line_MHz": 2.51}}}, "structure": {"cell": {"a": 8.914, "b": 8.913, "c": 8.607, "beta": 108.51}, "sites": [["Gd", "2a", 0, 0, 0], ["Au", "2c", 0, 0, 0.5], ["Au", "2d", 0, 0.5, 0.5], ["S", "8j", 0.1715, 0.2512, 0.7415], ["O", "8j", 0.0241, 0.3497, 0.6789], ["O", "8j", 0.1409, 0.1594, 0.8682], ["O", "8j", 0.1854, 0.1584, 0.6035], ["O", "8j", 0.1879, 0.1555, 0.1996]], "relaxed_in": "r²SCAN", "starting_structure": "a guess, made by putting other elements into another crystal's structure, and relaxing or resizing it with learned potentials"}, "ground_state": {"method": "r²SCAN", "program": "dft", "energy_above_hull_meV_per_atom": 0, "magnetic_order": "ferromagnetic", "kind_of_order_is_decided_in_this_method": false}, "notes_on_the_results": {"notes": ["By Löwdin's projections in the DFT code, Au1's d orbitals hold 9.30 electrons, and dxy + dx²−y² − (dxz + dyz)/2 − dz² is −0.45, with z along the axis of Vzz; Au2's d orbitals hold 8.99 electrons, and dxy + dx²−y² − (dxz + dyz)/2 − dz² is −0.72, with z along the axis of Vzz. These counts move charge from anions to cations, so they compare only between sites with like neighbours, and to about 0.03 electron. A positive imbalance makes Vzz more positive, but uneven p orbitals, which aren't counted, often outweigh it.", "The gradient at Au1 and Au2 is less sure than the known error says. Those of linear gold(I) were 11 to 38% too small, and those of square-planar gold(III) up to 1.9 mm/s off, most of all where the measured one is near zero.", "Where the asymmetry is near 1, Vzz's sign and axis say little.", "The remaining notes are on the crystal's structure and ground state.", "The magnetic order is undecided, since the lowest states are too close to rank with confidence.", "Without a U, the gap in r²SCAN of a compound with moments on an open d shell can be several times too narrow."]}, "run_times": {"this_property": ["r²SCAN single point with electric field gradients (23 atoms, 144 k-points, spin-polarised): 3.0 min on 4 vCPUs (Intel Xeon).", "r²SCAN single point (23 atoms, 144 k-points, spin-polarised): 80 s on 16 vCPUs (Intel Xeon).", "Together these used 33 vCPU-minutes."]}}